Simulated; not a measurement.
{"formula": "BiSbF8", "space_group": "P2_1/m", "property": "Bader charges", "method": {"name": "r²SCAN+rVV10, with Bader's analysis of the density", "program": "our DFT code", "known_error": "In our tests on over 100 crystals, our DFT code's and VASP's mean charges of an element differed by 0.01 e in the median, and by about 0.3 e at most, in perchlorates, where our DFT code's match a calculation with all the electrons."}, "notes": ["Sites are numbered by element in the order of the structure's list, and are given only where an element's atoms differ by 0.05 e or more.", "A Bader charge is not an oxidation state: in a salt it's usually smaller, and in an alloy it also counts how the atoms share the space.", "Our own script averages the atoms' charges, and gives any maximum of the density on a bond between two like atoms of a non-metal or metalloid to those atoms.", "The values leave out spin–orbit coupling.", "The remaining notes are on the crystal's structure and ground state.", "Without spin–orbit coupling, the gap in r²SCAN+rVV10 of a compound of Pb, Bi or Po can be far wider than the real one, as it is in PbTe and Bi₂Te₃.", "With spin–orbit coupling a gap in r²SCAN+rVV10 is usually too narrow, so it needn't be nearer the real one than the gap without."], "caution": "The crystal's structure or ground state is in some doubt; see the notes after the results.", "values": {"mean_charges_e": {"Bi": 2.32, "Sb": 3.41, "F": -0.72}, "charges_of_unlike_sites_e": {"F1": -0.73, "F2": -0.68, "F3": -0.71, "F4": -0.73, "F5": -0.73, "F6": -0.71}, "mean_basin_volumes_Å3": {"Bi": 16.0, "Sb": 8.2, "F": 14.8}}, "structure": {"cell": {"a": 6.265, "b": 6.631, "c": 7.128, "beta": 105.08}, "sites": [["Bi", "2e", 0.0764, 0.25, 0.4198], ["Sb", "2e", 0.6902, 0.25, 0.8118], ["F", "2e", -0.0454, 0.25, 0.7208], ["F", "2e", 0.446, 0.25, -0.0863], ["F", "2e", 0.506, 0.25, 0.5545], ["F", "2e", 0.8831, 0.25, 0.0679], ["F", "4f", 0.1954, 0.5309, 0.6088], ["F", "4f", 0.2868, 0.4659, 0.1986]], "relaxed_in": "r²SCAN+rVV10", "starting_structure": "a guess, made by putting other elements into another crystal's structure, and relaxing or resizing it with learned potentials"}, "ground_state": {"method": "r²SCAN+rVV10", "program": "our DFT code", "energy_above_hull_meV_per_atom": 0, "magnetic_order": "none"}, "notes_on_the_results": {"notes": ["The remaining notes are on the crystal's structure and ground state.", "The crystal's relaxation moved far from the starting structure.", "An estimate puts this formula's other structure higher. It rests on a stored DFT result in our DFT code's r²SCAN+D4, shifted by a fit to the scale of our DFT code's r²SCAN+rVV10. Only the shift depends on a structure that a learned potential relaxed."]}, "run_times": {"this_property": ["Our DFT code, r²SCAN+rVV10 single point with Bader charges (20 atoms, 150 k-points): 14 s on 16 vCPUs (AMD EPYC)."]}}